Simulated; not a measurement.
{"formula": "Eu8(CN)(CN2)3I9", "space_group": "P3m1", "property": "effective masses", "method": {"name": "r²SCAN+rVV10 without spin–orbit coupling or phonons, as the bare bands' conductivity masses, averaged over each edge's carriers at 300 K", "program": "The DFT code and BoltzTraP2 26.3.1", "known_error": "We have no test on magnets or on bands as narrow as its holes', whose masses depend strongly on the functional, and whose real carriers often hop as small polarons."}, "notes": ["A carrier's mass is the harmonic mean over directions.", "The distance to the next band is the least at one k-point, among the states within 0.1 eV of the edge.", "A density-of-states mass is that of one band with both spins which would hold as many carriers.", "The moments are held in their order, which a real crystal may have lost at 300 K. Another order, even of nearly the same energy, can halve or double a heavy mass.", "Values are capped at 50 mₑ. A heavier mass is only rough, and the interpolation's noise can make it far too light.", "r²SCAN+rVV10 puts europium's filled 4f states too high, so the holes here may be theirs where a real crystal's aren't.", "The remaining notes are on the crystal's structure and ground state.", "r²SCAN can make the volume of a compound of divalent Eu 5% too small.", "r²SCAN puts europium's filled 4f states too high, so the real gap may be much wider than r²SCAN's.", "With spin–orbit coupling a gap in r²SCAN+rVV10 is usually too narrow, so it needn't be nearer the real one than the gap without.", "r²SCAN+rVV10 can choose the wrong magnetic order, or give one to a crystal that really has none."], "caution": "Some of these results are doubtful; see the notes after them.", "values": {"electron_mass_mₑ": 2.0, "electron_masses_by_direction_mₑ": {"in the ab plane": 2.3, "along c": 1.6}, "electron_density_of_states_mass_mₑ": 2.0, "effective_density_of_conduction_states_at_300_K_per_cm3": 6.9e+19, "conduction_bottom_at": "A", "distance_to_the_next_conduction_band_of_its_spin_eV": 0.0, "distance_to_the_conduction_bottom_of_the_other_spin_eV": 0.32, "hole_mass_mₑ": "over 50", "hole_masses_by_direction_mₑ": {"in the ab plane": "over 50", "along c": "over 50"}, "hole_density_of_states_mass_mₑ": 31, "effective_density_of_valence_states_at_300_K_per_cm3": 4.2e+21, "valence_top_at": "H", "distance_to_the_next_valence_band_of_its_spin_eV": 0.0, "distance_to_the_valence_top_of_the_other_spin_eV": 2.83}, "structure": {"cell": {"a": 10.502, "c": 7.726}, "sites": [["Eu", "1a", 0, 0, 0], ["Eu", "1b", "1/3", "2/3", 0.3137], ["Eu", "3d", 0.4678, 0.5322, 0.9165], ["Eu", "3d", 0.8693, 0.1307, 0.3998], ["C", "1a", 0, 0, 0.672], ["C", "3d", 0.1677, 0.8323, 0.1464], ["N", "1a", 0, 0, 0.5192], ["N", "3d", 0.1057, 0.8943, 0.2104], ["N", "3d", 0.2299, 0.7701, 0.0843], ["I", "3d", 0.2027, 0.7973, 0.6171], ["I", "3d", 0.5366, 0.4634, 0.3112], ["I", "3d", 0.8161, 0.1839, 0.8553]], "relaxed_in": "r²SCAN+rVV10", "starting_structure": "a calculated one from the Materials Project"}, "ground_state": {"method": "r²SCAN+rVV10", "program": "dft", "energy_above_hull_meV_per_atom": 4, "magnetic_order": "ferromagnetic"}, "notes_on_the_results": {"notes": ["Spin–orbit coupling, which is left out, takes much of r²SCAN+rVV10's gap, so the real masses may be far from these, and even several times lighter.", "Two bands of one spin meet at the conduction bottom, to within 5 meV.", "Holes, whose edge lies at H: 920 mₑ in the ab plane and 510 along c, with a harmonic mean of 720. Their density-of-states mass, that of one band with both spins which would hold as many carriers as all their valleys do, is 30.6 mₑ. At the edge's own wavevector, the next band of its spin lies 0.01 eV lower. Among the states within 0.1 eV of the edge, that vertical distance falls to zero. The other spin's edge lies about 2.83 eV lower.", "The gap of these bands, 0.72 eV, is well under HSE06's, 2.60, so their edges may be other states than the real ones, or have other shapes.", "The remaining notes are on the crystal's structure and ground state.", "The ground state's band edges weren't searched for again with spin–orbit coupling, so its gap with that may be too wide."]}, "run_times": {"this_property": ["r²SCAN+rVV10 single point with band energies, 7 runs (28 atoms, 72 k-points, spin-polarised): from 87 s (bands at 18 k-points) to 8.2 min (bands at 160 k-points) on 16 vCPUs (AMD EPYC), summing to 38 min.", "BoltzTraP2, band interpolation and Boltzmann transport (28 atoms, 58 bands, 116 irreducible k-points): 10 s on 4 vCPUs (AMD EPYC).", "Together these used 10 vCPU-hours."]}}